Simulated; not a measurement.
{"property": "adsorption energy", "adsorbate": "SiMeCl3", "adsorbate_name": "trichloro(methyl)silane", "adsorbate_formula": "CH3Cl3Si", "surface": "bare NiSi(010), in the setting Pnma, whose b is the shortest axis", "series": ["Adsorption of the methylchlorosilanes on bare NiSi(010), in the setting Pnma, whose b is the shortest axis, changing the number of Cl", "Adsorption of SiMeCl3 on bare silicides and aluminides, changing the compound"], "definition": "The energy of the slab with one adsorbate, less those of the relaxed clean slab and the free adsorbate, so that a negative one means binding. It has no zero-point, thermal or spin–orbit term.", "method": "Plane-wave PAW DFT, with a dipole correction and Gaussian smearing of 0.2 eV, extrapolated to none. r²SCAN+rVV10 relaxed the slabs at a cutoff of 570 eV with a shifted 2×2 mesh, and their energies are single points with a shifted 3×3 mesh. rev-vdW-DF2 and vdW-DF2 each relaxed the lowest structure and its references again, with no search of its own (so a looser form may be lower in it) and with the slab scaled to its own lattice, at 510 eV (570 for vdW-DF2). The free adsorbate is in a box, at Γ with 0.01 eV of smearing. The DFT code's cutoffs are the middle of a smooth edge, and its single points have its search for lower electronic states. The slab's runs have no spin.", "slab": "The slab was cut from the bulk crystal, with 5 atomic layers. The lowest 2 are held at the bulk's places. Its cell has 40 Ni and 40 Si, and one adsorbate on one side, which is 0.89 per nm².", "search": "The learned potential PET-MAD with D3 and another learned potential proposed poses from 240 starts and 48 further moves. DFT took a few steps in 13 trials, and went on to relax 3. The search was for the whole molecule, and didn't look for its reactions, whose products may lie much lower. Starts were put in contact, so a barrier may lie between the gas and a structure here.", "known_errors": "This sort of face wasn't checked against measurements. On others r²SCAN+rVV10 mostly bound small adsorbates too strongly, with mean errors of 23% for atoms, radicals and CO on bare metals, 31% for other molecules there and 41% on bare conducting compounds. Against the RPA on its own structures, on Cu, Ru, Mo and TiN, r²SCAN+rVV10 bound molecules more strongly by 0.42 eV on average (44%, in 38 cases), and atoms and radicals by 0.45 eV (12%, in 17). rev-vdW-DF2 did so by 21% and 13%. In 70 random cases, two searches that were at least as thorough as this one differed by over 0.05 eV in five (by up to 1.2 eV, or about 50%), and in a sixth only one of them found a minimum with the molecule whole. So a lower structure is missed in a few per cent or more. In 25 cases, 1.3 to 2 times the area moved the energy by 0.02 eV on average (1%), and 0.19 at most. On ten metallic faces two more held layers moved CO's and O's energies by 0.06 eV on average (2%), and by 0.13 at most.", "notes": ["This five-layer slab takes a (1×2) distortion of up to 0.5 Å, which is calculated and not a measured one, and an adsorbate can change it.", "The energies here count from a higher, metastable form."], "doubts": ["Some of these results are doubtful; see the notes after them."], "adsorption_energy_eV": {"r²SCAN+rVV10": -1.38, "rev-vdW-DF2": -1.18, "vdW-DF2": null}, "why_null": {"vdW-DF2": "It didn't keep this form in that functional. It is split into CH3Cl2Si (bonded to the surface's Si) and Cl (bonded to the surface's Ni). Within the adsorbate 1 Si–Cl bond opened."}, "agreement": "The 2 functionals agree on the sign. They span 0.20 eV, or 14% of r²SCAN+rVV10's value.", "lower_product_from_another_start": {"about": "So in r²SCAN+rVV10 the whole adsorbate is at best metastable. The barrier to this wasn't calculated and may be high, and other products may lie lower.", "binding": "It is split into CH3Cl2Si (bonded to the surface's Ni and Si) and Cl (bonded to the surface's Si). Within the adsorbate 1 Si–Cl bond opened.", "energy_from_the_same_zero_eV": {"r²SCAN+rVV10": -2.09, "rev-vdW-DF2": null, "vdW-DF2": -1.16}, "why_null": {"rev-vdW-DF2": "In that functional the slab distorted far from the adsorbate, so its energy isn't that of binding alone."}}, "log10_of_the_desorption_rate_per_s": {"about": "Only an estimate, which takes the binding energy for the barrier. Its prefactor of 1e16 per second is assumed, and could be off by two or three powers of ten. Each 0.1 eV of error in the energy is about another, and r²SCAN+rVV10 mostly binds too strongly, so the true rate is probably higher, and may lie outside the range. A reaction may come first.", "150 °C": {"r²SCAN+rVV10": 0, "range_over_the_functionals": [0, 2]}, "300 °C": {"r²SCAN+rVV10": 4, "range_over_the_functionals": [4, 6]}}, "in_r²SCAN+rVV10": {"geometry": {"about": "A bond here is a distance within 0.4 Å of the sum of two covalent radii, or 0.3 Å with H.", "binding": "2 of its Cl are each bonded to 1 Ni of the surface; its Si is bonded to 1 Si of the surface; 1 of its Cl is bonded to 1 Si of the surface.", "bonds_to_the_surface": {"adsorbate Cl (which had bonds to 1 Si) to surface Ni": {"ang": [2.34, 2.35], "bond_index_ICOBI": [0.21, 0.21]}, "adsorbate Si (which had bonds to 1 C and 3 Cl) to surface Si": {"ang": [2.39], "bond_index_ICOBI": [0.83]}, "adsorbate Cl (which had bonds to 1 Si) to surface Si": {"ang": [2.35], "bond_index_ICOBI": [0.46]}}, "height_of_its_lowest_Cl_over_the_outermost_Ni_and_Si_ang": 2.1, "its_most_changed_bonds_free_and_adsorbed_ang": {"Si–Cl": [[2.039, 2.406], [2.04, 2.362], [2.04, 2.232]], "Si–C": [[1.838, 1.862]], "C–H": [[1.091, 1.089], [1.091, 1.092], [1.091, 1.09]]}, "largest_move_in_the_slab_but_for_H_ang": {"Ni": 0.22}, "shortest_distance_to_its_periodic_images_ang": 7.06}, "parts_of_the_energy_eV": {"straining_the_slab": 0.31, "straining_the_adsorbate": 4.18, "joining_the_two_in_those_shapes": -5.87}, "rVV10's_term_within_the_whole_eV": -0.57, "bader_charges_e": {"net_on_the_adsorbate's_atoms": -0.98, "at_its_closest_bonds_before_and_after": {"surface Ni": [-0.53, -0.27], "adsorbate Si (which had bonds to 1 C and 3 Cl)": [2.99, 1.77], "adsorbate Cl (which had bonds to 1 Si)": [-0.78, -0.68], "surface Si": [0.27, 0.38]}}, "dipole_of_the_free_adsorbate_debye": 1.95, "work_function_clean_and_covered_eV": [4.81, 4.48], "d_band_centre_of_the_clean_site_from_the_fermi_level_eV": {"Ni": -1.97}, "other_relaxed_structures": [{"binding": "1 of its Cl is bonded to 1 Ni of the surface.", "closest_bonds": ["adsorbate Cl (which had bonds to 1 Si) to surface Ni, 2.50 Å"], "energy_from_the_same_zero_eV": -0.66}], "structure": {"about": "In Å, from the slab's nearest atom, with z along the outward normal.", "cell_ang": [[10.179, 0.0, 0.0], [0.0, 11.095, 0.0], [0.0, 0.0, 28.0]], "adsorbate": ["Si -2.27 2.36 1.99", "C -2.85 2.13 3.75", "H -2.11 2.52 4.44", "H -2.98 1.07 3.95", "H -3.79 2.66 3.91", "Cl -3.22 4.57 1.93", "Cl -0.91 0.44 2.12", "Cl -0.33 3.46 1.90"], "nearest_atoms_of_the_slab": ["Ni 0.00 0.00 0.00", "Ni -2.52 5.69 -0.02", "Si -0.77 4.30 -0.26", "Si -3.26 1.60 -0.04", "Ni -2.48 -0.72 -0.27", "Si -5.87 4.27 -0.21", "Ni -5.01 6.45 -0.31", "Si -0.70 -2.25 -0.28", "Si -3.92 4.83 -1.61", "Si 1.72 1.42 -0.31", "Ni 0.18 2.59 -1.63", "Ni -2.33 3.16 -1.61", "Ni 0.12 6.46 -0.33", "Si -1.43 0.92 -1.58"]}}, "as_the_other_functionals_relaxed_it": {"rev-vdW-DF2": {"lattice_longer_by_percent": 0.9, "binding": "2 of its Cl are each bonded to 1 Ni of the surface; its Si is bonded to 1 Si of the surface; 1 of its Cl is bonded to 1 Si of the surface. Within the slab 4 Ni–Si bonds formed.", "bond_from_its_Cl_to_Ni_ang": 2.36, "clean_slab's_largest_move_from_r²SCAN+rVV10's_scaled_one_ang": 0.5}}, "orbital_levels_from_the_vacuum_eV": {"about": "An empty level within 1.2 eV of the vacuum is left out.", "r²SCAN+rVV10": {"free_adsorbate": {"highest_filled": -8.11}}}, "notes_on_the_results": {"doubts": ["In rev-vdW-DF2 an atom of the slab far from the adsorbate moved by 0.5 Å, so that value may depend on the size of the cell, and compare two forms of the slab."]}, "runs_below": "They are those on the slab with its adsorbate, and any that ran out of memory. The references' had like inputs, and are left out with their warnings. The first steps were stopped after six on purpose, which the DFT code can call a failure.", "run_times": ["relaxations with a learned potential, and not DFT (88 atoms): 28 s on one shared H100.", "search for poses with the learned potential PET-MAD-S 1.6.0 and D3 (88 atoms): 1,113 s on 16 vCPUs (AMD EPYC).", "r²SCAN+rVV10 first steps from several poses in the DFT code, 4 runs (88 atoms): 338 to 1,907 s each on 8 vCPUs (AMD EPYC, Intel Xeon).", "r²SCAN+rVV10 relaxation, 2 runs (88 atoms): 225 to 701 s each on 8 vCPUs (AMD EPYC, Intel Xeon).", "run in the DFT code that needed more memory: 502 s on 8 vCPUs (AMD EPYC).", "r²SCAN+rVV10 single point (88 atoms): 1,072 s on 16 vCPUs (Intel Xeon).", "r²SCAN+rVV10 single point, 2 runs (88 atoms): 283 to 356 s each on 8 vCPUs (AMD EPYC).", "rev-vdW-DF2 relaxation, 2 runs (88 atoms): 416 to 533 s each on 8 vCPUs (Intel Xeon).", "rev-vdW-DF2 single point, 2 runs (88 atoms): 76 to 124 s each on 8 vCPUs (AMD EPYC, Intel Xeon).", "vdW-DF2 relaxation, 2 runs (88 atoms): 773 to 2,367 s each on 8 vCPUs (Intel Xeon).", "vdW-DF2 single point, 2 runs (88 atoms): 105 to 151 s each on 8 vCPUs (AMD EPYC, Intel Xeon)."]}